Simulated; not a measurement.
{"material": "amorphous SiO₂/largely crystalline HfO₂ with an oxide layer of 50% B and 50% Ce", "family": "dipole layers between amorphous silica and largely crystalline hafnia", "design": {"dopant": "B", "codopant": "Ce", "share": 50}, "added_cations_1e14_per_cm2": {"B": 3.63, "Ce": 3.63}, "method": "Learned potentials made this structure. NEP89 quenched the two films, and PET-MAD relaxed them, and then, with every mass set to 25 u, melted the middle of the stack at 5000 K, held it at 3200 K for 4.5 ps, cooled it to 1400 K in 9 ps and then to 100 K, and relaxed it. r²SCAN at 500 eV (PAW, Γ point, dipole correction) then relaxed it for up to 12 steps, towards 0.12 eV/Å. Atoms tagged 0 stayed where the potentials put them, and those tagged 2 moved as one body. The undoped stacks' and crystalline oxides' values were calculated beforehand in the DFT code, with the same PAW files. A threshold shift is the vacuum step of a blank, which is the same stack with a layer of HfO₂, less this stack's.", "check_against_measurements": "This method missed its check: for six elements, differences between mean shifts were 0.32 V off, where 0.25 was allowed and predicting no change gives 0.44. That supports a large change's direction, and not its size. The other quantities are unchecked. No measured shift was compared for B. No measured shift was compared for Ce.", "limits": "There is no silicon channel, gate metal or fixed charge, and the layer was put at the interface by hand. The potentials have no explicit long-range electrostatics. PET-MAD's energies favour large dipoles more than r²SCAN's do, so it probably exaggerates differences between layers. The slab's free faces can set its gap. The melt's height is fixed by an assumed volume for each oxide, which the added thickness mostly repeats.", "note": "This is one small glass. Its step scatters from glass to glass by 0.6 to 1.2 V, depending on the layer, so only the mean of many is a prediction. A state's shares are as the DFT code divides it among the atoms, and another division would give other shares.", "zero_of_the_shifts": "The blank only adds HfO₂ to HfO₂, which should shift nothing, yet its vacuum step lies 0.26 ± 0.05 V from that of the stack with no layer, for an unknown cause. So the zero of these shifts is unsure by about that much, and those from the blank were mostly more negative than the measured ones.", "threshold_shift_of_all_cells_V": {"mean": -0.518, "standard_error": 0.064, "cells": 124, "mean_from_the_stack_with_no_layer": -0.257}, "r2SCAN": {"vacuum_step_hafnia_less_silica_eV": -1.969, "slab_gap_eV": 1.445, "highest_filled_state_shares": {"O": 0.91, "Si": 0.01, "Hf": 0.01, "Ce": 0.06, "B": 0.01}, "lowest_empty_state_shares": {"O": 0.03, "Si": 0.0, "Hf": 0.0, "Ce": 0.97, "B": 0.0}, "threshold_shift_V": 0.581, "largest_force_left_eV_per_angstrom": 0.166, "dopants": {"B": {"effective_coordination_number": 2.99, "oxygen_bond_angstrom": 1.373, "share_of_its_oxygens_on_Si": 0.33, "share_of_its_oxygens_on_Hf": 0.5}, "Ce": {"effective_coordination_number": 4.09, "oxygen_bond_angstrom": 2.173, "share_of_its_oxygens_on_Si": 0.5, "share_of_its_oxygens_on_Hf": 0.39}}, "Si_O_Si_bridges": 41, "oxygens_on_one_Si": 14, "O_O_bonds": 0}, "structure_from_the_learned_potentials": {"cell_angstrom": [10.5, 10.5, 29.0], "elements": "O O O Si O O Si Si O O O O O O Si O O Si Si O O O Si O O Si Si Si Si O O O Si Si O O O O O O O O O Si O Si O O O O O O Si Si Si O Si O Si O Si O O Si O Si Si O O O O O O O Hf O O O Hf O O O Hf O O O O Hf Hf Hf O Hf Hf Hf O Hf Hf O Hf O Hf Hf O O O Hf Hf O O O O O Hf O O O Hf O O O Hf Hf O Hf O Hf Hf O O O O O O O O O Hf O O O O O O O O Ce B Ce B O O O B O O O O B O Ce O O O O O Ce", "tags": "0010101110110011100001100000111101010111100011001100110001111111000011002121222112111212221121211121112122122111121222122221211111122211222212121111111111111111111111", "positions_angstrom": [[1.993, 1.491, 8.91], [4.124, 2.274, 7.514], [3.136, 6.109, 10.791], [9.264, 4.665, 5.989], [8.686, 8.893, 10.108], [5.684, 2.677, 5.482], [4.803, 9.628, 9.522], [3.867, 4.656, 10.974], [8.735, 0.881, 10.597], [8.797, 4.752, 7.544], [7.565, 8.368, 12.459], [0.316, 5.799, 9.758], [2.145, 7.383, 7.974], [10.11, 0.345, 8.666], [6.782, 5.542, 10.365], [2.405, 9.191, 17.582], [3.501, 3.624, 9.746], [0.971, 0.713, 7.903], [4.201, 2.12, 5.908], [4.209, 0.537, 5.546], [8.827, 8.846, 5.999], [2.989, 8.629, 12.026], [8.729, 10.323, 9.315], [0.707, 1.694, 6.62], [6.186, 9.282, 5.978], [2.077, 8.446, 6.741], [9.853, 7.606, 6.309], [4.667, 9.713, 6.366], [3.818, 10.036, 12.056], [3.104, 7.577, 15.821], [8.338, 5.418, 10.891], [6.728, 4.964, 8.855], [0.854, 7.152, 8.938], [8.91, 2.452, 11.023], [7.365, 2.613, 7.613], [5.491, 4.874, 11.127], [4.688, 10.034, 7.955], [4.07, 8.199, 9.678], [1.931, 3.512, 14.247], [1.378, 8.054, 10.181], [9.809, 8.441, 13.934], [10.065, 7.369, 7.935], [2.804, 2.816, 5.335], [7.881, 3.848, 8.531], [4.01, 0.119, 10.545], [7.828, 2.337, 13.983], [1.689, 9.894, 7.346], [1.978, 3.761, 7.612], [10.206, 3.464, 10.857], [6.573, 7.134, 10.375], [3.549, 8.567, 6.066], [7.71, 10.076, 8.002], [3.869, 6.196, 16.388], [9.963, 5.112, 10.992], [2.926, 2.761, 8.481], [8.186, 3.61, 5.316], [1.425, 3.113, 6.226], [6.276, 9.605, 10.23], [7.29, 8.482, 10.856], [8.867, 1.321, 14.718], [8.224, 8.109, 13.911], [8.443, 2.684, 12.532], [7.628, 3.67, 14.903], [2.898, 7.706, 10.694], [9.304, 6.249, 5.573], [7.235, 2.443, 5.991], [7.643, 9.903, 6.392], [7.726, 0.898, 5.7], [7.951, 3.093, 9.916], [2.267, 5.766, 13.658], [0.268, 4.088, 5.656], [0.856, 7.983, 5.757], [8.335, 4.859, 23.631], [0.812, 1.492, 16.365], [1.791, 3.106, 23.255], [6.604, 3.446, 18.325], [8.333, 1.36, 23.627], [0.32, 10.107, 21.87], [9.706, 8.356, 22.156], [1.429, 3.35, 17.949], [2.942, 4.9, 16.318], [0.318, 3.108, 21.868], [0.125, 4.986, 18.211], [4.795, 10.148, 18.384], [9.1, 4.911, 19.898], [3.042, 10.114, 21.672], [6.982, 8.52, 19.799], [1.792, 10.107, 23.258], [1.792, 6.606, 23.251], [7.042, 6.607, 23.259], [3.795, 2.662, 17.698], [2.891, 3.196, 19.533], [4.458, 8.359, 22.154], [3.102, 10.044, 19.509], [3.086, 8.359, 23.624], [5.565, 8.219, 18.356], [8.177, 6.81, 19.566], [9.509, 6.792, 18.088], [7.038, 3.106, 23.256], [6.405, 1.631, 13.717], [8.078, 2.997, 19.537], [2.384, 2.94, 16.113], [0.643, 1.358, 23.684], [3.177, 0.773, 12.887], [3.086, 4.856, 23.622], [9.706, 1.357, 22.156], [0.258, 1.608, 18.275], [5.895, 8.361, 23.684], [5.568, 3.106, 21.866], [1.493, 6.545, 18.074], [7.752, 9.386, 17.46], [4.249, 8.227, 20.01], [8.313, 10.078, 19.415], [3.044, 6.609, 21.668], [6.068, 1.142, 16.416], [5.57, 6.609, 21.869], [4.453, 1.356, 22.156], [0.645, 4.86, 23.681], [3.28, 4.021, 12.345], [8.294, 10.108, 21.673], [7.041, 10.107, 23.256], [9.704, 4.858, 22.156], [8.336, 8.357, 23.629], [5.477, 1.671, 18.208], [0.645, 8.354, 23.682], [2.854, 6.474, 19.597], [0.454, 8.294, 18.365], [4.246, 1.507, 20.04], [9.405, 3.145, 18.064], [1.74, 8.416, 19.878], [4.102, 4.805, 20.01], [8.292, 6.607, 21.673], [0.32, 6.607, 21.862], [5.894, 4.857, 23.681], [9.482, 1.355, 20.0], [1.825, 1.19, 19.423], [4.457, 4.857, 22.152], [5.892, 1.357, 23.682], [3.039, 3.103, 21.669], [3.084, 1.359, 23.632], [1.534, 4.833, 19.866], [8.29, 3.111, 21.672], [9.525, 8.412, 20.0], [5.572, 10.108, 21.863], [8.083, 6.668, 14.641], [7.312, 5.237, 16.189], [7.104, 9.097, 16.306], [10.145, 10.315, 15.318], [2.502, 4.437, 13.402], [5.324, 5.835, 15.762], [5.807, 8.693, 16.32], [7.062, 1.15, 19.441], [2.48, 0.785, 14.064], [10.33, 5.62, 12.482], [6.822, 6.506, 18.156], [3.203, 1.233, 15.175], [5.14, 9.667, 12.916], [2.204, 8.372, 16.485], [10.25, 5.123, 16.167], [0.368, 6.23, 14.445], [7.655, 9.281, 15.011], [10.062, 10.182, 18.052], [4.147, 6.715, 17.952], [0.843, 8.303, 16.152], [1.277, 0.193, 14.1], [5.323, 0.211, 14.745]]}, "structure_after_r2SCAN": {"cell_angstrom": [10.5, 10.5, 29.0], "elements": "O O O Si O O Si Si O O O O O O Si O O Si Si O O O Si O O Si Si Si Si O O O Si Si O O O O O O O O O Si O Si O O O O O O Si Si Si O Si O Si O Si O O Si O Si Si O O O O O O O Hf O O O Hf O O O Hf O O O O Hf Hf Hf O Hf Hf Hf O Hf Hf O Hf O Hf Hf O O O Hf Hf O O O O O Hf O O O Hf O O O Hf Hf O Hf O Hf Hf O O O O O O O O O Hf O O O O O O O O Ce B Ce B O O O B O O O O B O Ce O O O O O Ce", "tags": "0010101110110011100001100000111101010111100011001100110001111111000011002121222112111212221121211121112122122111121222122221211111122211222212121111111111111111111111", "positions_angstrom": [[1.993, 1.491, 8.91], [4.124, 2.274, 7.514], [3.174, 6.088, 10.691], [9.264, 4.665, 5.989], [8.69, 8.911, 10.107], [5.684, 2.677, 5.482], [4.8, 9.633, 9.501], [3.92, 4.657, 10.924], [8.759, 0.894, 10.61], [8.797, 4.752, 7.544], [7.469, 8.467, 12.434], [0.329, 5.791, 9.735], [2.145, 7.383, 7.974], [10.11, 0.345, 8.666], [6.815, 5.558, 10.368], [2.231, 9.57, 17.352], [3.548, 3.598, 9.737], [0.971, 0.713, 7.903], [4.201, 2.12, 5.908], [4.209, 0.537, 5.546], [8.827, 8.846, 5.999], [3.03, 8.602, 12.007], [8.729, 10.34, 9.312], [0.707, 1.694, 6.62], [6.186, 9.282, 5.978], [2.077, 8.446, 6.741], [9.853, 7.606, 6.309], [4.667, 9.713, 6.366], [3.814, 10.023, 12.009], [2.827, 7.918, 15.571], [8.362, 5.421, 10.914], [6.741, 4.967, 8.868], [0.854, 7.152, 8.938], [8.954, 2.467, 11.022], [7.365, 2.613, 7.613], [5.532, 4.88, 11.134], [4.688, 10.034, 7.955], [4.087, 8.198, 9.661], [1.684, 3.98, 14.075], [1.388, 8.037, 10.194], [9.733, 8.573, 13.807], [10.065, 7.369, 7.935], [2.804, 2.816, 5.335], [7.881, 3.848, 8.531], [3.986, 0.118, 10.511], [7.625, 2.546, 13.889], [1.689, 9.894, 7.346], [1.978, 3.761, 7.612], [10.247, 3.484, 10.887], [6.601, 7.145, 10.36], [3.549, 8.567, 6.066], [7.71, 10.076, 8.002], [3.639, 6.574, 16.166], [9.992, 5.131, 10.985], [2.926, 2.761, 8.481], [8.186, 3.61, 5.316], [1.425, 3.113, 6.226], [6.27, 9.634, 10.204], [7.279, 8.515, 10.825], [8.506, 1.529, 14.812], [8.158, 8.237, 13.867], [8.47, 2.719, 12.525], [7.414, 3.93, 14.72], [2.921, 7.683, 10.664], [9.304, 6.249, 5.573], [7.235, 2.443, 5.991], [7.643, 9.903, 6.392], [7.726, 0.898, 5.7], [8.005, 3.104, 9.91], [2.477, 6.057, 13.415], [0.268, 4.088, 5.656], [0.856, 7.983, 5.757], [8.128, 5.225, 23.406], [0.612, 1.801, 16.162], [1.584, 3.472, 23.03], [6.411, 3.827, 18.096], [8.125, 1.726, 23.402], [0.112, 10.473, 21.645], [9.498, 8.722, 21.932], [1.205, 3.649, 17.81], [2.663, 5.31, 16.141], [0.11, 3.474, 21.643], [-0.041, 5.333, 18.045], [4.591, 10.527, 18.151], [8.896, 5.264, 19.691], [2.835, 10.48, 21.447], [6.759, 8.837, 19.673], [1.584, 10.473, 23.033], [1.584, 6.972, 23.026], [6.835, 6.973, 23.034], [3.578, 3.044, 17.446], [2.692, 3.56, 19.318], [4.25, 8.725, 21.929], [2.893, 10.407, 19.282], [2.878, 8.725, 23.399], [5.394, 8.616, 18.145], [7.971, 7.159, 19.34], [9.308, 7.12, 17.854], [6.831, 3.472, 23.031], [6.2, 1.913, 13.494], [7.883, 3.35, 19.318], [2.087, 3.313, 15.94], [0.435, 1.724, 23.459], [3.137, 0.744, 12.834], [2.878, 5.222, 23.397], [9.498, 1.723, 21.931], [0.015, 1.914, 18.052], [5.687, 8.727, 23.459], [5.36, 3.472, 21.641], [1.293, 6.933, 17.875], [7.32, 9.633, 17.396], [4.053, 8.596, 19.782], [8.057, 10.42, 19.236], [2.837, 6.975, 21.443], [5.881, 1.527, 16.215], [5.363, 6.975, 21.644], [4.246, 1.722, 21.931], [0.437, 5.226, 23.456], [3.296, 4.067, 12.312], [8.086, 10.473, 21.448], [6.833, 10.473, 23.031], [9.496, 5.224, 21.932], [8.129, 8.723, 23.404], [5.263, 2.051, 17.98], [0.437, 8.72, 23.457], [2.673, 6.867, 19.367], [0.219, 8.658, 18.151], [4.032, 1.891, 19.806], [9.198, 3.494, 17.856], [1.53, 8.806, 19.647], [3.904, 5.173, 19.77], [8.085, 6.973, 21.448], [0.113, 6.972, 21.637], [5.686, 5.223, 23.456], [9.262, 1.7, 19.784], [1.593, 1.499, 19.188], [4.249, 5.223, 21.927], [5.684, 1.722, 23.457], [2.831, 3.469, 21.444], [2.877, 1.725, 23.407], [1.349, 5.214, 19.653], [8.082, 3.477, 21.447], [9.316, 8.764, 19.771], [5.364, 10.474, 21.638], [7.895, 6.838, 14.616], [6.983, 5.468, 16.039], [6.883, 9.359, 16.128], [9.988, 10.597, 15.027], [2.515, 4.706, 13.235], [5.06, 6.159, 15.521], [5.571, 9.028, 16.029], [6.843, 1.522, 19.209], [2.276, 1.141, 13.824], [10.401, 5.719, 12.435], [6.603, 6.844, 17.95], [2.942, 1.699, 14.912], [5.136, 9.782, 12.899], [1.984, 8.743, 16.289], [10.328, 5.305, 16.009], [0.573, 6.389, 14.342], [7.666, 9.43, 14.983], [9.737, 10.506, 17.78], [3.946, 7.125, 17.701], [0.63, 8.69, 15.978], [0.978, 0.806, 13.731], [5.058, 0.56, 14.581]]}, "run_times": ["melt and quench of 2 cells with the learned potential PET-MAD, 64 runs (166 atoms): 3,548 to 6,232 s each on 4 vCPUs (AMD EPYC, Intel Xeon).", "r²SCAN relaxation, 127 runs (166 atoms): 503 to 9,206 s each on 16 vCPUs (AMD EPYC, Intel Xeon).", "HSE06 single point, 4 runs (166 atoms): 653 to 1,732 s each on 16 vCPUs (AMD EPYC, Intel Xeon)."]}